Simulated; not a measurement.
{"formula": "Na3LaNp2Te6", "space_group": "C2/m", "property": "relaxed structure and formation energy", "method": {"name": "r²SCAN+rVV10", "program": "dft", "known_error": "On compounds of Pa to Cm in our tests, with or without rVV10, it missed over 50 measured formation enthalpies by 0.07 to 0.08 eV per atom and 147 volumes by 2.2% on average."}, "notes": ["A learned potential took the relaxation's first steps, and DFT finished it. No distortion of lower symmetry was looked for, except any that an order of spins or orbitals brings, so the crystal may be unstable against one.", "The hull is built from a list of measured and predicted phases of these elements, in the same method. Most of those were relaxed by a learned potential and then loosely by DFT, which in a few left the potential's cell as it was.", "In our tests the cohesive energies of Th to Cm missed by up to 1 eV per atom.", "A label such as Na1 counts that element's sites, in the structure's order.", "The formation energy is relative to bcc Na, double hcp La, α-Np and trigonal Te.", "Our list of phases has no other structure of this formula, so none was compared.", "A partly filled 5f shell has several states in r²SCAN, and a calculation can end in one that is up to 0.1 eV per atom above the lowest, with another gap and another ranking of the magnetic orders.", "The moments on neptunium are the spins alone, without the orbital moment, which opposes the spin and is usually as large or larger. The real moments on neptunium, and their order, may be quite different, or they may vanish.", "Neptunium has no stable isotope, so this crystal is radioactive.", "With moments on an open 5f shell, the gap in r²SCAN+rVV10 was typically one to two thirds of HSE06's in our tests, both without spin–orbit coupling, which may narrow them.", "r²SCAN+rVV10 can choose the wrong magnetic order, or give one to a crystal that really has none."], "caution": "Some of these results are doubtful; see the notes after them.", "structure": {"cell": {"a": 7.873, "b": 13.666, "c": 7.857, "beta": 109.6}, "sites": [["Na", "2a", 0, 0, 0], ["Na", "4g", 0, 0.3347, 0], ["La", "2d", 0, 0.5, 0.5], ["Np", "4h", 0, 0.1668, 0.5], ["Te", "4i", 0.2421, 0, 0.7431], ["Te", "8j", 0.2498, 0.169, 0.257]], "relaxed_in": "r²SCAN+rVV10", "before_relaxation": {"source": "a calculated one from the Alexandria database", "space_group": "C2/m", "cell": {"a": 7.877, "b": 13.645, "c": 7.953, "beta": 109.3}, "sites": [["Na", "2a", 0, 0, 0], ["Na", "4g", 0, 0.3355, 0], ["La", "2d", 0, 0.5, 0.5], ["Np", "4h", 0, 0.167, 0.5], ["Te", "4i", 0.2374, 0, 0.7374], ["Te", "8j", 0.25, 0.1708, 0.2628]]}}, "values": {"formation_energy_eV_per_atom": -1.442, "energy_above_hull_meV_per_atom": 0, "cohesive_energy_eV_per_atom": 4.15, "band_gap_eV": 0.78, "gap_is_direct": false, "least_direct_gap_eV": 1.11, "density_g_per_cm3": 6.04, "volume_Å3_per_atom": 33.19, "magnetic_order": "ferromagnetic", "kind_of_order_is_decided_in_this_method": false, "net_moment_μB_per_formula_unit": 8.0, "dimensions_of_bonding": 3, "is_polar": false, "nearest_neighbours_Å": {"Np–Te": 3.17, "Na–Te": 3.21, "La–Te": 3.22}, "neighbours": {"Na1": "6 Te (2 at 3.21 and 4 at 3.26 Å) [NaTe₆ octahedron]", "Na2": "6 Te (2 at 3.23, 2 at 3.25 and 2 at 3.26 Å) [NaTe₆ octahedron]", "La": "6 Te at 3.22 Å [LaTe₆ octahedron]", "Np": "6 Te at 3.17 Å [NpTe₆ octahedron]", "Te1": "2 Np at 3.17 Å, 3 Na (1 at 3.21 and 2 at 3.25 Å) and 1 La at 3.22 Å", "Te2": "2 Np at 3.17 Å, 1 La at 3.22 Å and 3 Na (1 at 3.23 and 2 at 3.26 Å)"}, "lowest_mixture_of_other_formulas": [{"formula": "NaNpTe2", "space_group": "R-3m", "share_of_atoms": 0.667, "formation_energy_eV_per_atom": -1.338, "structure_is_from": "Alexandria"}, {"formula": "NaLaTe2", "space_group": "R-3m", "share_of_atoms": 0.333, "formation_energy_eV_per_atom": -1.645, "structure_is_by_analogy": true}], "energy_above_that_mixture_meV_per_atom": -2}, "notes_on_the_results": {"notes": ["Through its 6 Te, each Na shares edges with 6 Na, 2 La and 4 Np, and corners with 2 La and 4 Np. Through its 6 Te, La shares edges with 6 Na and 6 Np, and corners with 6 Na. Through its 6 Te, Np shares edges with 6 Na, 3 La and 3 Np, and corners with 6 Na.", "The magnetic order is undecided, since the lowest states are too close to rank with confidence.", "The gap depends on the order: in r²SCAN+rVV10 and on the same k-points, another state, with opposed spins and no net moment, has a gap that is 0.25 eV wider.", "The magnetic order is in doubt, since the runs that ranked the orders may have filled the orbitals differently.", "The band gap is indirect, from Γ to the zone-boundary point k = (0, 1, 0). Both edges of the gap belong to the majority spin. The least direct gap within one spin lies at the zone-boundary point k = (0, 1, 0). Spin–orbit coupling, which is left out, splits the 5f bands of neptunium, and may change the band gap markedly. Here k is in the reciprocal axes of the conventional cell.", "Its bands and formation energy have no values with spin–orbit coupling, since the further runs for that didn't find the crystal's gap again, even without the coupling. In r²SCAN+rVV10 their gaps are 0.48 eV with it and 0.68 eV without it, on their own k-mesh."]}, "run_times": {"relaxation_and_ground_state": ["The learned potential PET-OMat, first guess at the structure, which DFT may not use (12 atoms): 14 s on 4 vCPUs (Intel Xeon).", "r²SCAN+rVV10 single point (12 atoms, 3×3×3 k-mesh, spin-polarised): 88 s on 4 vCPUs (Intel Xeon).", "r²SCAN+rVV10 single point, 17 runs (spin-polarised): from 20 s (12 atoms, 60 k-points, light settings) to 30 min (24 atoms, 48 k-points) on 16 vCPUs, summing to 81 min.", "r²SCAN+rVV10 single point, 3 runs (24 atoms, spin-polarised): from 17 min (72 k-points) to 24 min (60 k-points) on 32 vCPUs (Intel Xeon), summing to 60 min.", "r²SCAN+rVV10 relaxation, with its SCF unconverged, 5 runs (spin-polarised): from 3.5 min (12 atoms, 96 k-points, 3 steps) to 11 min (24 atoms, 12 k-points, 3 steps) on 16 vCPUs, summing to 30 min.", "r²SCAN+rVV10 relaxation, 4 runs (spin-polarised): from 13 min (24 atoms, 12 k-points, 2 steps) to 28 min (24 atoms, 12 k-points, 4 steps) on 16 vCPUs (Intel Xeon), summing to 83 min.", "r²SCAN+rVV10 relaxation (12 atoms, 144 k-points, spin-polarised, 2 steps): 11 min on 32 vCPUs (Intel Xeon).", "r²SCAN+rVV10 single point with band energies, 6 runs (12 atoms, spin-polarised): from 44 s (36 k-points, bands at 14 k-points) to 12 min (144 k-points, bands at 94 k-points) on 16 vCPUs (Intel Xeon), summing to 31 min.", "r²SCAN+rVV10+SOC single point with band energies, 2 runs (12 atoms, 36 k-points): 4.4 min (bands at 14 k-points) and 13 min (with a search for the band edges over many further k-points) on 16 vCPUs (AMD EPYC).", "Together these used 103 vCPU-hours."]}}